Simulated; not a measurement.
{"formula": "K2MoF6", "space_group": "P-3m1", "property": "relaxed structure and formation energy", "method": {"name": "r²SCAN+U (U = 2.7 eV on Mo)", "program": "dft", "known_error": "On oxides and halides with a U in our tests, it missed measured formation enthalpies by 0.03 eV per atom and volumes by 1% on average. Its competing phases and elements may have used any of our builds. Put on one zero, their energies agreed within 0.13 meV per atom in nine of ten, but about one magnetic run in fifty ended in another state."}, "notes": ["A learned potential took the relaxation's first steps, and DFT finished it. No distortion of lower symmetry was looked for, except any that an order of spins or orbitals brings, so the crystal may be unstable against one.", "The hull is built from a list of measured and predicted phases of these elements, in the same method. Most of those were relaxed by a learned potential and then loosely by DFT, which in a few left the potential's cell as it was.", "The energies of the metals with a U, and of O₂, F₂ and Cl₂, each have a shift that is fitted to measured formation enthalpies.", "In our tests on fluorides of Cr and Co, the method favoured the metal's higher valence by about 0.2 eV per metal atom, which bears on the energy above the hull.", "The formation energy is relative to bcc K, Mo's fitted energy and F₂'s fitted energy.", "The gap in r²SCAN+U may be too narrow, but a U on Mo or W can also open a gap in a crystal that is really a metal.", "r²SCAN+U can choose the wrong magnetic order, or give one to a crystal that really has none."], "caution": "Some of these results are doubtful; see the notes after them.", "structure": {"cell": {"a": 5.803, "c": 4.653}, "sites": [["K", "2d", "1/3", "2/3", 0.3002], ["Mo", "1a", 0, 0, 0], ["F", "6i", 0.1621, 0.8379, 0.7641]], "relaxed_in": "r²SCAN+U (U = 2.7 eV on Mo)", "before_relaxation": {"source": "a calculated one, made by putting other elements into a structure from the Materials Project or the Crystallography Open Database and relaxing it with the learned potential PET-OMat", "space_group": "P-3m1", "cell": {"a": 6.018, "c": 4.634}, "sites": [["K", "2d", "1/3", "2/3", 0.2989], ["Mo", "1a", 0, 0, 0], ["F", "6i", 0.1615, 0.8385, 0.7687]]}}, "values": {"formation_energy_eV_per_atom": -2.986, "energy_above_hull_meV_per_atom": 0, "band_gap_eV": 1.79, "gap_is_direct": false, "least_direct_gap_eV": 1.87, "density_g_per_cm3": 3.53, "volume_Å3_per_atom": 15.07, "magnetic_order": "ferromagnetic", "kind_of_order_is_decided_in_this_method": false, "net_moment_μB_per_formula_unit": 2.0, "dimensions_of_bonding": 3, "is_polar": false, "nearest_neighbours_Å": {"Mo–F": 1.96, "K–F": 2.76}, "neighbours": {"K": "12 F (3 at 2.76, 6 at 2.92 and 3 at 3.03 Å) [KF₁₂ anticuboctahedron]", "Mo": "6 F at 1.96 Å [MoF₆ octahedron]", "F": "1 Mo at 1.96 Å and 4 K (1 at 2.76, 2 at 2.92 and 1 at 3.03 Å)"}, "shortest_distances_of_other_pairs_Å": {"K–Mo": 3.63, "K–K": 3.83}, "lowest_mixture_of_other_formulas": [{"formula": "K3MoF7", "space_group": "Cm", "share_of_atoms": 0.407, "formation_energy_eV_per_atom": -2.986, "structure_is_from": "OQMD"}, {"formula": "K2MoF7", "space_group": "P2_1/c", "share_of_atoms": 0.37, "formation_energy_eV_per_atom": -2.938, "structure_is_by_analogy": true}, {"formula": "KMoF4", "space_group": "Cmcm", "share_of_atoms": 0.222, "formation_energy_eV_per_atom": -2.921, "structure_is_from": "our own calculations"}], "energy_above_that_mixture_meV_per_atom": -32}, "notes_on_the_results": {"notes": ["Another state ties with parallel spins, which are shown by convention.", "The lowest orders that were compared lie within 1 meV per magnetic atom of each other, so in this method the crystal would order only below about 10 K, if at all, unless other pairs of spins couple more strongly.", "Another structure of this formula, one built by analogy with a form of Li₂MoF₆, in space group P2_1/c, lies 19 meV per atom above the crystal.", "The relaxed crystal is itself among the listed phases, one from our own calculations.", "The magnetic order is undecided, since the lowest states are too close to rank with confidence.", "The gap depends on the order: in r²SCAN+U and on the same k-points, another state, with opposed spins and no net moment, has a gap that is 0.08 eV wider.", "Occupations of the d shells' natural orbitals, out of 1 for each spin, with U = 2.7 eV on Mo: Mo, majority 0.98 × 2, 0.29 × 2, 0.22 and minority 0.27 × 2, 0.18, 0.15 × 2.", "The electrons with a U may settle in several states, and this is the lowest that a search found in this cell.", "The band gap is indirect, from M to Γ. Both edges of the gap belong to the majority spin. The least direct gap within one spin lies at M."]}, "run_times": {"relaxation_and_ground_state": ["The learned potential PET-MAD, first guess at the structure, which DFT may not use (9 atoms): 10 s on 4 vCPUs (Intel Xeon).", "r²SCAN+U single point, 10 runs (spin-polarised): from 4 s (9 atoms, 72 k-points, light settings) to 18 s (9 atoms, 384 k-points) on 4 vCPUs, summing to 1.7 min.", "r²SCAN+U single point (18 atoms, 192 k-points, spin-polarised): 25 s on 16 vCPUs (Intel Xeon).", "r²SCAN+U search for the lowest filling of the orbitals, 2 runs (9 atoms, 36 k-points, spin-polarised, light settings): 5 to 45 s each on 4 vCPUs (Intel Xeon).", "r²SCAN+U relaxation (9 atoms, 80 k-points, spin-polarised, 6 steps): 20 s on 4 vCPUs (Intel Xeon Platinum 8175M).", "r²SCAN+U single point (9 atoms, 80 k-points, light settings): 6 s on 4 vCPUs (Intel Xeon).", "r²SCAN+U single point with band energies, 2 runs (9 atoms, 384 k-points, spin-polarised): 23 s (bands at 68 k-points) and 28 s (bands at 9 k-points) on 4 vCPUs (Intel Xeon).", "Together these used 22 vCPU-minutes."]}}